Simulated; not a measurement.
{"formula": "Rb2HfBr2F4", "space_group": "I4/mmm", "property": "relaxed structure and formation energy", "method": {"name": "r²SCAN+rVV10", "program": "dft"}, "notes": ["A learned potential took the relaxation's first steps, and DFT finished it. No distortion of lower symmetry was looked for, except any that an order of spins or orbitals brings, so the crystal may be unstable against one.", "The values with spin–orbit coupling rest on a further run, with no atom moved. All the others leave it out.", "The hull is built from a list of measured and predicted phases of these elements, in the same method. Most of those were relaxed by a learned potential and then loosely by DFT, which in a few left the potential's cell as it was.", "In our tests the cohesive energies of 22 transition metals missed by 0.4 eV per atom on average, and a compound carries its elements' errors in proportion.", "The formation energy is relative to bcc Rb, hcp Hf, solid Br₂ and F₂ molecules.", "Our list of phases has no other structure of this formula, so none was compared.", "The gap of a halide in r²SCAN+rVV10 is typically 25 to 35% too narrow, by our tests.", "With spin–orbit coupling a gap in r²SCAN+rVV10 is usually too narrow, so it needn't be nearer the real one than the gap without."], "structure": {"cell": {"a": 7.139, "c": 9.15}, "sites": [["Rb", "4d", 0, 0.5, 0.25], ["Hf", "2a", 0, 0, 0], ["Br", "4e", 0, 0, 0.2904], ["F", "8i", 0.2776, 0, 0]], "relaxed_in": "r²SCAN+rVV10", "before_relaxation": {"source": "a calculated one, made by putting other elements into a structure from the Materials Project or the Crystallography Open Database and relaxing it with the learned potential PET-OMat", "space_group": "I4/mmm", "cell": {"a": 7.381, "c": 9.313}, "sites": [["Rb", "4d", 0, 0.5, 0.25], ["Hf", "2a", 0, 0, 0], ["Br", "4e", 0, 0, 0.2866], ["F", "8i", 0.2702, 0, 0]]}}, "values": {"formation_energy_eV_per_atom": -3.109, "energy_above_hull_meV_per_atom": 61, "cohesive_energy_eV_per_atom": 4.76, "band_gap_eV": 5.88, "gap_is_direct": false, "least_direct_gap_eV": 5.97, "density_g_per_cm3": 4.17, "volume_Å3_per_atom": 25.91, "magnetic_order": "none", "formation_energy_with_spin_orbit_eV_per_atom": -3.107, "band_gap_with_spin_orbit_eV": 5.66, "least_direct_gap_with_spin_orbit_eV": 5.73, "dimensions_of_bonding": 3, "is_polar": false, "nearest_neighbours_Å": {"Hf–F": 1.98, "Hf–Br": 2.66, "Rb–F": 2.78}, "neighbours": {"Rb": "4 F at 2.78 Å and 4 Br at 3.59 Å", "Hf": "4 F at 1.98 Å and 2 Br at 2.66 Å [HfF₄Br₂ octahedron]", "Br": "1 Hf at 2.66 Å and 4 Rb at 3.59 Å", "F": "1 Hf at 1.98 Å and 2 Rb at 2.78 Å"}, "lowest_mixture_of_other_formulas": [{"formula": "HfF4", "space_group": "P2_1/c", "share_of_atoms": 0.556, "formation_energy_eV_per_atom": -4.119, "structure_is_by_analogy": true}, {"formula": "RbBr", "space_group": "Pm-3m", "share_of_atoms": 0.444, "formation_energy_eV_per_atom": -1.985, "structure_is_from": "the Materials Project"}], "energy_above_that_mixture_meV_per_atom": 61}, "notes_on_the_results": {"notes": ["The HfF₄ in the mixture lies 9 meV per atom below a measured form, which is in space group C2/c (COD 1539700).", "The RbBr in the mixture lies 3 meV per atom below its usual form, which is in space group Fm-3m (COD 9009737).", "No moments survive from a start with parallel spins.", "The band gap is indirect, from Γ to the zone-boundary point k = (0.5, 0, 0.5). The least direct gap lies at the zone-boundary point k = (0.5, 0, 0.5). Here k is in the reciprocal axes of the conventional cell."], "on_the_method": {"known_error": "On compounds with a large volume per atom in our tests, it missed measured formation enthalpies by 0.06 eV per atom and volumes by 1.7% on average. Its competing phases and elements may have used any of our builds. Put on one zero, their energies agreed within 0.13 meV per atom in nine of ten, but about one magnetic run in fifty ended in another state."}}, "run_times": {"relaxation_and_ground_state": ["The learned potential PET-MAD, first guess at the structure, which DFT may not use (9 atoms): 17 s on 4 vCPUs (AMD EPYC).", "r²SCAN+rVV10 single point, 3 runs (9 atoms): from 6 s (3×3×3 k-mesh) to 12 s (192 k-points) on 4 vCPUs, summing to 28 s.", "r²SCAN+rVV10 relaxation (9 atoms, 75 k-points, 5 steps): 15 s on 4 vCPUs (Intel Xeon).", "r²SCAN+rVV10 single point with band energies, 2 runs (9 atoms, 75 k-points): 10 s (bands at 33 k-points) and 11 s (bands at 35 k-points) on 4 vCPUs (Intel Xeon).", "r²SCAN+rVV10+SOC single point with band energies, 2 runs (9 atoms, 3×3×3 k-mesh): 5 s (bands at 10 k-points) and 5 s (with a search for the band edges over many further k-points) on 16 vCPUs (AMD EPYC).", "Together these used 8.1 vCPU-minutes."]}}